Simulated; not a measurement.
{"material": "amorphous SiO₂/largely crystalline HfO₂ with an oxide layer of 75% Ga and 25% Ba", "family": "dipole layers between amorphous silica and largely crystalline hafnia", "design": {"dopant": "Ga", "codopant": "Ba", "share": 25}, "added_cations_1e14_per_cm2": {"Ba": 1.81, "Ga": 5.44}, "method": "Learned potentials made this structure. NEP89 quenched the two films, and PET-MAD relaxed them, and then, with every mass set to 25 u, melted the middle of the stack at 5000 K, held it at 3200 K for 4.5 ps, cooled it to 1400 K in 9 ps and then to 100 K, and relaxed it. r²SCAN at 500 eV (PAW, Γ point, dipole correction) then relaxed it for up to 12 steps, towards 0.12 eV/Å. Atoms tagged 0 stayed where the potentials put them, and those tagged 2 moved as one body. The undoped stacks' and crystalline oxides' values were calculated beforehand in the DFT code, with the same PAW files. A threshold shift is the vacuum step of a blank, which is the same stack with a layer of HfO₂, less this stack's.", "check_against_measurements": "This method missed its check: for six elements, differences between mean shifts were 0.32 V off, where 0.25 was allowed and predicting no change gives 0.44. That supports a large change's direction, and not its size. The other quantities are unchecked. No measured shift was compared for Ba. No measured shift was compared for Ga.", "limits": "There is no silicon channel, gate metal or fixed charge, and the layer was put at the interface by hand. The potentials have no explicit long-range electrostatics. PET-MAD's energies favour large dipoles more than r²SCAN's do, so it probably exaggerates differences between layers. The slab's free faces can set its gap. The melt's height is fixed by an assumed volume for each oxide, which the added thickness mostly repeats.", "note": "This is one small glass. Its step scatters from glass to glass by 0.6 to 1.2 V, depending on the layer, so only the mean of many is a prediction. A state's shares are as the DFT code divides it among the atoms, and another division would give other shares.", "zero_of_the_shifts": "The blank only adds HfO₂ to HfO₂, which should shift nothing, yet its vacuum step lies 0.26 ± 0.05 V from that of the stack with no layer, for an unknown cause. So the zero of these shifts is unsure by about that much, and those from the blank were mostly more negative than the measured ones.", "threshold_shift_of_all_cells_V": {"mean": -0.39, "standard_error": 0.079, "cells": 128, "mean_from_the_stack_with_no_layer": -0.126}, "r2SCAN": {"vacuum_step_hafnia_less_silica_eV": -2.34, "slab_gap_eV": 2.817, "highest_filled_state_shares": {"Si": 0.04, "O": 0.95, "Hf": 0.0, "Ga": 0.0, "Ba": 0.01}, "lowest_empty_state_shares": {"Si": 0.01, "O": 0.42, "Hf": 0.53, "Ga": 0.04, "Ba": 0.0}, "threshold_shift_V": 0.556, "largest_force_left_eV_per_angstrom": 0.053, "dopants": {"Ba": {"effective_coordination_number": 4.04, "oxygen_bond_angstrom": 2.693, "share_of_its_oxygens_on_Si": 0.9, "share_of_its_oxygens_on_Hf": 0.2}, "Ga": {"effective_coordination_number": 4.18, "oxygen_bond_angstrom": 1.874, "share_of_its_oxygens_on_Si": 0.46, "share_of_its_oxygens_on_Hf": 0.62}}, "Si_O_Si_bridges": 41, "oxygens_on_one_Si": 14, "O_O_bonds": 0}, "structure_from_the_learned_potentials": {"cell_angstrom": [10.5, 10.5, 29.0], "elements": "Si Si Si O O Si O Si O O O O O Si O Si O Si O O O Si O O Si O O O O O Si Si Si O Si Si O Si O O O O Si O Si O O O O O Si Si O O O Si Si O O O Si O O Si O O O O O O O O O O Hf O Hf Hf Hf O O Hf O O O O O O Hf Hf O Hf Hf O O Hf Hf O O Hf Hf Hf O O O Hf O Hf O Hf Hf O O O O O Hf O O Hf O O O O O O O O O O Hf O O O O O Hf O O Hf O O O Hf O O Ga Ga Ba Ga Ga O O O O O Ga O O O Ba Ga O", "tags": "0111111110000101010111011111001000110011111001111100000000010000100101112111222211211221122121221212212121112212111211221111212112112221212222211111111111111111111", "positions_angstrom": [[6.223, 4.49, 6.565], [6.444, 4.701, 9.573], [8.311, 2.537, 10.749], [2.574, 9.622, 14.972], [1.579, 1.612, 15.34], [1.199, 5.883, 10.808], [0.633, 5.089, 9.513], [1.519, 0.059, 15.757], [8.056, 9.356, 13.996], [4.187, 0.811, 5.914], [7.568, 8.087, 6.016], [6.368, 3.982, 8.093], [7.666, 4.291, 5.817], [3.832, 4.624, 11.102], [9.73, 7.758, 7.497], [3.967, 8.886, 14.683], [4.166, 2.169, 8.109], [6.897, 2.509, 13.332], [9.373, 4.705, 7.752], [8.288, 2.471, 12.436], [4.224, 5.038, 12.613], [3.718, 8.135, 11.912], [4.89, 8.663, 6.37], [2.79, 5.718, 10.514], [9.146, 9.192, 15.223], [4.919, 4.626, 9.959], [6.969, 6.181, 10.058], [4.517, 0.899, 10.457], [3.679, 10.112, 8.208], [10.27, 10.38, 7.225], [7.282, 10.291, 9.477], [9.988, 9.17, 8.239], [6.169, 7.696, 6.825], [6.127, 0.39, 8.39], [6.222, 7.661, 10.048], [4.159, 1.774, 11.8], [9.416, 6.224, 5.468], [9.2, 7.764, 5.962], [9.698, 3.002, 10.022], [3.253, 1.1, 12.876], [1.219, 5.85, 16.586], [0.466, 10.1, 11.298], [1.217, 8.952, 10.515], [8.571, 9.499, 8.916], [10.389, 3.931, 8.764], [4.919, 7.456, 11.002], [7.834, 1.089, 10.276], [7.273, 3.703, 10.491], [0.686, 7.403, 10.784], [5.151, 9.593, 15.65], [9.216, 4.729, 6.121], [3.746, 9.859, 6.588], [6.428, 7.874, 8.449], [5.076, 3.48, 5.96], [2.205, 9.547, 6.047], [0.645, 10.102, 5.892], [0.906, 2.618, 6.222], [0.977, 9.071, 8.859], [0.717, 1.18, 5.42], [3.303, 3.071, 11.199], [3.995, 2.358, 6.488], [5.842, 6.102, 6.527], [2.51, 2.918, 6.096], [4.596, 0.791, 8.871], [4.544, 8.925, 13.156], [0.59, 2.769, 7.842], [10.373, 3.712, 5.545], [2.834, 8.98, 10.861], [10.183, 8.895, 5.196], [2.683, 7.289, 12.82], [6.701, 9.161, 10.526], [0.966, 5.106, 12.209], [9.796, 4.624, 21.981], [4.57, 3.216, 19.68], [8.11, 4.77, 18.28], [9.802, 6.126, 18.226], [1.047, 0.489, 22.274], [6.296, 8.398, 23.371], [2.792, 3.151, 23.374], [6.296, 9.872, 21.982], [2.878, 5.742, 18.482], [9.754, 2.223, 19.68], [6.296, 1.899, 21.789], [1.061, 3.33, 20.054], [2.409, 3.192, 17.9], [4.544, 1.855, 23.746], [1.046, 1.86, 23.746], [4.6, 8.591, 19.899], [6.295, 2.021, 19.536], [9.796, 3.153, 23.374], [2.797, 9.874, 21.988], [9.851, 7.482, 19.719], [6.293, 3.15, 23.373], [6.346, 5.954, 18.173], [1.046, 7.108, 23.747], [9.799, 8.402, 23.375], [4.696, 9.686, 18.174], [2.796, 1.902, 21.788], [7.938, 0.756, 20.14], [4.546, 0.488, 22.273], [4.544, 5.736, 22.267], [8.079, 9.957, 18.456], [6.299, 7.148, 21.784], [4.669, 6.023, 20.138], [8.042, 1.855, 23.745], [2.828, 3.104, 15.868], [3.38, 8.105, 17.731], [2.717, 2.127, 19.68], [8.047, 7.105, 23.74], [1.045, 5.741, 22.271], [6.379, 7.35, 19.706], [1.042, 4.302, 23.8], [6.38, 8.649, 18.096], [7.915, 3.247, 19.722], [9.867, 3.606, 18.153], [4.544, 4.296, 23.795], [1.01, 4.763, 18.565], [1.006, 6.058, 20.155], [9.802, 1.904, 21.79], [2.797, 8.4, 23.373], [9.397, 7.613, 15.316], [4.497, 2.135, 15.898], [1.919, 10.471, 17.355], [8.408, 5.179, 16.288], [8.044, 4.297, 23.796], [8.077, 5.991, 20.087], [9.798, 9.874, 21.987], [8.073, 8.543, 19.979], [6.425, 3.412, 17.642], [6.295, 4.622, 21.981], [2.904, 7.409, 19.686], [4.266, 0.682, 19.696], [4.547, 7.103, 23.74], [2.795, 7.151, 21.787], [9.807, 7.154, 21.787], [1.143, 0.782, 20.053], [8.045, 5.736, 22.269], [9.803, 8.813, 18.155], [2.793, 4.624, 21.985], [8.046, 0.486, 22.274], [4.548, 9.545, 23.798], [8.045, 9.546, 23.799], [1.048, 9.55, 23.804], [4.723, 4.777, 18.403], [6.966, 1.478, 14.676], [3.932, 7.325, 15.185], [9.925, 6.224, 16.288], [6.144, 2.815, 15.885], [0.889, 1.714, 12.496], [0.686, 10.039, 18.643], [3.009, 6.526, 16.565], [8.114, 9.862, 16.361], [5.654, 2.198, 12.382], [0.038, 10.022, 15.302], [2.242, 4.357, 14.556], [9.716, 0.807, 18.305], [6.774, 10.189, 15.03], [1.225, 8.555, 19.729], [6.647, 3.799, 14.327], [6.311, 0.668, 18.059], [6.392, 6.279, 14.79], [2.498, 5.526, 13.229], [4.161, 4.933, 16.465]]}, "structure_after_r2SCAN": {"cell_angstrom": [10.5, 10.5, 29.0], "elements": "Si Si Si O O Si O Si O O O O O Si O Si O Si O O O Si O O Si O O O O O Si Si Si O Si Si O Si O O O O Si O Si O O O O O Si Si O O O Si Si O O O Si O O Si O O O O O O O O O O Hf O Hf Hf Hf O O Hf O O O O O O Hf Hf O Hf Hf O O Hf Hf O O Hf Hf Hf O O O Hf O Hf O Hf Hf O O O O O Hf O O Hf O O O O O O O O O O Hf O O O O O Hf O O Hf O O O Hf O O Ga Ga Ba Ga Ga O O O O O Ga O O O Ba Ga O", "tags": "0111111110000101010111011111001000110011111001111100000000010000100101112111222211211221122121221212212121112212111211221111212112112221212222211111111111111111111", "positions_angstrom": [[6.223, 4.49, 6.565], [6.511, 4.719, 9.557], [8.341, 2.527, 10.719], [2.564, 9.44, 14.846], [1.583, 1.46, 15.182], [1.212, 5.888, 10.77], [0.652, 5.096, 9.481], [1.506, -0.092, 15.596], [8.044, 9.081, 13.855], [4.187, 0.811, 5.914], [7.568, 8.087, 6.016], [6.368, 3.982, 8.093], [7.666, 4.291, 5.817], [3.886, 4.635, 11.058], [9.73, 7.758, 7.497], [3.977, 8.738, 14.605], [4.166, 2.169, 8.109], [6.976, 2.335, 13.268], [9.373, 4.705, 7.752], [8.37, 2.39, 12.394], [4.301, 5.064, 12.569], [3.743, 8.097, 11.85], [4.89, 8.663, 6.37], [2.81, 5.703, 10.498], [9.193, 8.968, 15.044], [4.985, 4.704, 9.941], [7.056, 6.198, 10.074], [4.488, 0.862, 10.455], [3.679, 10.112, 8.208], [10.27, 10.38, 7.225], [7.282, 10.292, 9.458], [9.988, 9.17, 8.239], [6.169, 7.696, 6.825], [6.127, 0.39, 8.39], [6.271, 7.664, 10.037], [4.217, 1.768, 11.786], [9.416, 6.224, 5.468], [9.2, 7.764, 5.962], [9.73, 3.006, 10.018], [3.333, 1.167, 12.923], [1.285, 5.612, 16.393], [0.546, 10.118, 11.304], [1.241, 8.955, 10.499], [8.571, 9.499, 8.916], [10.389, 3.931, 8.764], [4.97, 7.411, 10.982], [7.835, 1.107, 10.219], [7.326, 3.73, 10.506], [0.704, 7.407, 10.779], [5.147, 9.443, 15.588], [9.216, 4.729, 6.121], [3.746, 9.859, 6.588], [6.428, 7.874, 8.449], [5.076, 3.48, 5.96], [2.205, 9.547, 6.047], [0.645, 10.102, 5.892], [0.906, 2.618, 6.222], [0.977, 9.071, 8.859], [0.717, 1.18, 5.42], [3.39, 3.083, 11.177], [3.995, 2.358, 6.488], [5.842, 6.102, 6.527], [2.51, 2.918, 6.096], [4.596, 0.791, 8.871], [4.589, 8.86, 13.094], [0.59, 2.769, 7.842], [10.373, 3.712, 5.545], [2.87, 8.937, 10.801], [10.183, 8.895, 5.196], [2.711, 7.246, 12.758], [6.719, 9.166, 10.53], [0.966, 5.09, 12.157], [9.85, 4.403, 21.794], [4.604, 2.997, 19.499], [8.156, 4.572, 18.067], [9.868, 5.923, 18.027], [1.101, 0.268, 22.087], [6.35, 8.176, 23.184], [2.846, 2.93, 23.186], [6.35, 9.65, 21.794], [2.925, 5.543, 18.31], [9.793, 2.016, 19.491], [6.349, 1.678, 21.601], [1.124, 3.108, 19.865], [2.457, 2.987, 17.706], [4.598, 1.633, 23.559], [1.099, 1.638, 23.559], [4.653, 8.368, 19.725], [6.345, 1.814, 19.354], [9.849, 2.932, 23.186], [2.851, 9.653, 21.8], [9.901, 7.252, 19.533], [6.346, 2.929, 23.186], [6.381, 5.735, 18.018], [1.1, 6.886, 23.56], [9.852, 8.181, 23.188], [4.763, 9.475, 17.988], [2.85, 1.68, 21.6], [7.991, 0.542, 19.965], [4.599, 0.266, 22.086], [4.597, 5.515, 22.079], [8.13, 9.733, 18.294], [6.352, 6.927, 21.597], [4.71, 5.795, 19.963], [8.095, 1.634, 23.557], [2.89, 2.912, 15.672], [3.415, 7.917, 17.556], [2.76, 1.904, 19.474], [8.1, 6.883, 23.553], [1.099, 5.52, 22.083], [6.427, 7.132, 19.522], [1.095, 4.08, 23.612], [6.435, 8.432, 17.932], [7.96, 3.036, 19.534], [9.914, 3.399, 17.984], [4.598, 4.074, 23.607], [1.058, 4.548, 18.375], [1.046, 5.83, 19.976], [9.855, 1.682, 21.602], [2.85, 8.179, 23.186], [9.621, 7.437, 15.112], [4.539, 1.921, 15.835], [1.929, 10.318, 17.188], [8.462, 4.984, 16.105], [8.098, 4.076, 23.608], [8.15, 5.774, 19.899], [9.852, 9.653, 21.799], [8.124, 8.321, 19.809], [6.466, 3.204, 17.503], [6.348, 4.4, 21.794], [2.96, 7.206, 19.508], [4.32, 0.464, 19.505], [4.601, 6.881, 23.552], [2.848, 6.93, 21.599], [9.86, 6.932, 21.6], [1.185, 0.556, 19.885], [8.098, 5.515, 22.081], [9.857, 8.602, 17.993], [2.846, 4.402, 21.797], [8.099, 0.265, 22.086], [4.602, 9.323, 23.611], [8.098, 9.325, 23.612], [1.102, 9.328, 23.616], [4.764, 4.56, 18.223], [6.998, 1.245, 14.548], [3.988, 7.158, 15.042], [9.981, 6.002, 16.085], [6.179, 2.596, 15.777], [0.954, 1.807, 12.409], [0.726, 9.825, 18.473], [3.061, 6.326, 16.407], [8.151, 9.595, 16.203], [5.75, 2.139, 12.271], [0.019, 9.91, 15.131], [2.3, 4.145, 14.33], [9.754, 0.601, 18.128], [6.797, 9.95, 14.911], [1.279, 8.336, 19.554], [6.71, 3.601, 14.274], [6.382, 0.462, 17.878], [6.295, 6.091, 14.093], [2.503, 5.483, 13.17], [4.181, 4.729, 16.288]]}, "run_times": ["melt and quench of 2 cells with the learned potential PET-MAD, 64 runs (163 atoms): 2,168 to 7,586 s each on 4 vCPUs (AMD EPYC, Intel Xeon).", "r²SCAN relaxation, 128 runs (163 atoms): 116 to 710 s each on 16 vCPUs (AMD EPYC, Intel Xeon).", "HSE06 single point, 4 runs (163 atoms): 454 to 679 s each on 16 vCPUs (AMD EPYC)."]}